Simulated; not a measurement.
{"formula": "RhIrAl2", "space_group": "P4/mmm", "property": "plasma frequency and Fermi velocity", "method": {"name": "r²SCAN", "program": "The DFT code and BoltzTraP2 26.3.1", "known_error": "In our tests on 28 metals, its plasma frequencies missed the measured ones by 13% in the median and were mostly too high, most of all in the magnets Fe and FeSn, at 1.7 and 2.6 times the measured."}, "notes": ["BoltzTraP2 interpolated the bands from 2176 irreducible k-points. The sums over the Fermi surface are at 300 K, without spin–orbit coupling. The plasma frequency is Drude's, unscreened. All electrons are taken to have one mean free path λ, which isn't calculated. Correlations that make electrons heavier are left out."], "structure": {"cell": {"a": 2.983, "c": 5.978}, "sites": [["Rh", "1a", 0, 0, 0], ["Ir", "1b", 0, 0, 0.5], ["Al", "2h", 0.5, 0.5, 0.2473]], "relaxed_in": "r²SCAN", "starting_structure": "a calculated one from the Open Quantum Materials Database"}, "values": {"plasma_frequency_eV": 4.54, "rms_fermi_velocity_1e5_m_per_s": 6.29, "resistivity_times_mean_free_path_1e-16_ohm_m2": 19.8, "lowest_plasma_frequency_eV": 4.48, "highest_plasma_frequency_eV": 4.57, "resistivity_times_mean_free_path_along_best_axis_1e-16_ohm_m2": 19.5, "resistivity_times_mean_free_path_along_worst_axis_1e-16_ohm_m2": 20.4}, "ground_state": {"method": "r²SCAN", "program": "dft", "energy_above_hull_meV_per_atom": 0, "magnetic_order": "none"}, "notes_on_the_results": {"notes": ["The plasma frequency is 4.57 eV in the ab plane and 4.48 along c, with a root mean square of 4.54. On their own k-mesh, these sums have 0.26 states per eV and atom at the Fermi level.", "The resistivity times λ is 19.5 × 10⁻¹⁶ Ω m² in the ab plane and 20.4 along c, with a harmonic mean of 19.8."]}, "run_times": {"this_property": ["r²SCAN single point with band energies, 6 runs (4 atoms, 800 k-points): from 9 s (bands at 135 k-points) to 21 s (bands at 846 k-points) on 4 vCPUs (Intel Xeon), summing to 77 s.", "r²SCAN single point with band energies (4 atoms, 800 k-points, bands at 2,176 k-points): 5 s on 16 vCPUs (AMD EPYC).", "BoltzTraP2, band interpolation and Boltzmann transport, 4 runs (4 atoms): from 9 s (4 bands, 135 irreducible k-points) to 41 s (5 bands, 2,176 irreducible k-points) on 4 vCPUs (AMD EPYC), summing to 75 s.", "Together these used 11 vCPU-minutes."]}}